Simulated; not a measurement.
{"formula": "CaNiBN", "space_group": "P4/nmm", "property": "relaxed structure and formation energy", "method": {"name": "r²SCAN", "program": "dft", "known_error": "On compounds other than oxides and halides in our tests, it missed measured formation enthalpies by 0.06 eV per atom and volumes by 1.6% on average. Its competing phases and elements may have used any of our builds. Put on one zero, their energies agreed within 0.13 meV per atom in nine of ten, but about one magnetic run in fifty ended in another state."}, "notes": ["A learned potential took the relaxation's first steps, and DFT finished it. No distortion of lower symmetry was looked for, except any that an order of spins or orbitals brings, so the crystal may be unstable against one.", "The hull is built from a list of measured and predicted phases of these elements, in the same method. Most of those were relaxed by a learned potential and then loosely by DFT, which in a few left the potential's cell as it was.", "In our tests the cohesive energies of 22 transition metals missed by 0.4 eV per atom on average, and a compound carries its elements' errors in proportion.", "The states at the Fermi level are averaged over about 0.1 eV.", "Our list of phases has no other structure of this formula, so none was compared.", "The relaxed crystal is itself among the listed phases, one from the Materials Project."], "caution": "Some of these results are doubtful; see the notes after them.", "values": {"formation_energy_eV_per_atom": -0.981, "energy_above_hull_meV_per_atom": 0, "cohesive_energy_eV_per_atom": 5.41, "band_gap_eV": 0.0, "states_at_fermi_level_per_eV_per_atom": 0.12, "unenhanced_sommerfeld_coefficient_mJ_per_K2_per_mol_of_atoms": 0.27, "density_g_per_cm3": 4.4, "volume_Å3_per_atom": 11.65, "magnetic_order": "none", "dimensions_of_bonding": 3, "is_polar": false, "nearest_neighbours_Å": {"B–N": 1.39, "Ni–B": 2.1, "Ca–N": 2.45}, "neighbours": {"Ca": "5 N (1 at 2.45 and 4 at 2.48 Å) [CaN₅ square pyramid]", "Ni": "4 B at 2.10 Å and 4 Ni at 2.48 Å [NiB₄ tetrahedron]", "B": "1 N at 1.39 Å and 4 Ni at 2.10 Å", "N": "1 B at 1.39 Å and 5 Ca (1 at 2.45 and 4 at 2.48 Å)"}, "shortest_distances_of_other_pairs_Å": {"Ca–Ni": 3.13, "Ca–Ca": 3.45}, "lowest_mixture_of_other_formulas": [{"formula": "Ca3B2N4", "space_group": "Cmce", "share_of_atoms": 0.562, "formation_energy_eV_per_atom": -1.361, "structure_is_from": "the Materials Project"}, {"formula": "CaNi12B6", "space_group": "R-3m", "share_of_atoms": 0.216, "formation_energy_eV_per_atom": -0.36, "structure_is_from": "the Materials Project"}, {"formula": "Ca3Ni7B2", "space_group": "R-3m", "share_of_atoms": 0.136, "formation_energy_eV_per_atom": -0.316, "structure_is_from": "the Materials Project"}, {"formula": "CaNi2B2", "space_group": "C2/c", "share_of_atoms": 0.085, "formation_energy_eV_per_atom": -0.413, "structure_is_from": "our own calculations"}], "energy_above_that_mixture_meV_per_atom": -59}, "measured": ["Measured: density 4.309 g/cm³ (tetragonal, from X-ray cell)."], "structure": {"origin_choice": 2, "cell": {"a": 3.505, "c": 7.589}, "sites": [["Ca", "2c", 0.25, 0.25, 0.3416], ["Ni", "2a", 0.75, 0.25, 0], ["B", "2c", 0.25, 0.25, 0.8473], ["N", "2c", 0.25, 0.25, 0.6644]], "relaxed_in": "r²SCAN", "before_relaxation": {"source": "a calculated one from the Materials Project", "space_group": "P4/nmm", "origin_choice": 2, "cell": {"a": 3.535, "c": 7.624}, "sites": [["Ca", "2c", 0.25, 0.25, 0.3412], ["Ni", "2a", 0.75, 0.25, 0], ["B", "2c", 0.25, 0.25, 0.846], ["N", "2c", 0.25, 0.25, 0.6634]]}}, "notes_on_the_results": {"notes": ["Through its 5 N, Ca shares edges with 8 Ca, and corners with 4 Ca (Ca–N–Ca 178°). That count leaves out Ni and B.", "The formation energy is relative to fcc Ca, ferromagnetic fcc Ni, α-rhombohedral B and N₂ molecules.", "No lower state came from starting with parallel spins.", "It has no gap, as the valence and conduction bands overlap, by at least 0.30 eV.", "Its bands, in r²SCAN, touch or overlap only slightly, and that functional can close a real gap."]}, "run_times": {"relaxation_and_ground_state": ["r²SCAN single point, 5 runs (8 atoms): from 4 s (100 k-points, spin-polarised) to 15 s (968 k-points) on 4 vCPUs, summing to 38 s.", "r²SCAN relaxation (8 atoms, 432 k-points, 6 steps): 10 s on 4 vCPUs (Intel Xeon 6975P-C).", "r²SCAN single point with band energies, 4 runs (8 atoms, 486 k-points): from 4 s (bands at 26 k-points) to 41 s (bands at 214 k-points) on 4 vCPUs, summing to 74 s.", "Together these used 8.1 vCPU-minutes."]}}